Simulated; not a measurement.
{"formula": "K2ThF6", "space_group": "P-62m", "property": "Seebeck coefficient against doping and temperature", "of": {"carriers": "electrons"}, "method": {"name": "Boltzmann equation at a constant relaxation time, on r²SCAN's bands with spin–orbit coupling", "program": "The DFT code and BoltzTraP2 26.3.1", "known_error": "In our only tests with gaps over 1 eV in r²SCAN, on three oxides and TiCoSb, whose gaps reach 2.2 eV, it fell short of all 14 measured coefficients, typically by a third."}, "notes": ["BoltzTraP2 interpolated the bands from 52 k-points that symmetry leaves distinct, and misses further points near the edges by about 2 meV.", "Each mass is that of one parabolic band with as many electrons and the same conductivity or Seebeck coefficient.", "The values without an axis are for grains of all orientations side by side.", "While one sign of carrier conducts, the coefficient depends on how the relaxation time changes with energy, and not on its length. The second set of values has scattering in proportion to the density of states, which in doped crystals missed measurements by more, nearly always falling short, and sometimes had the wrong sign.", "Doping only moves the Fermi level in the static crystal's bands, which is crude at 10²¹ per cm³. Phonon drag and polarons are left out, and whether the crystal can be so doped or so heated isn't calculated.", "The remaining notes are on the crystal's structure and ground state.", "The gap of a halide in r²SCAN is typically 25 to 35% too narrow, by our tests."], "caution": "Some of these results are doubtful; see the notes after them.", "structure": {"cell": {"a": 6.56, "c": 3.819}, "sites": [["K", "2c", "1/3", "2/3", 0], ["Th", "1b", 0, 0, 0.5], ["F", "3f", 0.2298, 0, 0], ["F", "3g", 0.6506, 0, 0.5]], "relaxed_in": "r²SCAN", "starting_structure": "a calculated one from the Materials Project"}, "values": {"net_doping_per_cm3": [1e+18, 1e+19, 1e+20, 1e+21], "seebeck_coefficient_microvolt_per_K": {"300 K": [-747, -549, -353, -172], "600 K": [-816, -618, -420, -221], "900 K": [-858, -659, -461, -263]}, "seebeck_coefficient_with_scattering_by_density_of_states_microvolt_per_K": {"300 K": [-638, -440, -244, -61], "600 K": [-743, -544, -346, -148], "900 K": [-795, -597, -399, -201]}, "seebeck_coefficient_by_axis_microvolt_per_K": {"a": {"300 K": [-686, -487, -291, -103], "600 K": [-768, -569, -371, -171], "900 K": [-806, -608, -410, -210]}, "c": {"300 K": [-770, -572, -376, -190], "600 K": [-827, -628, -430, -231], "900 K": [-866, -668, -469, -271]}}, "conductivity_over_relaxation_time_1e18_per_ohm_m_s": {"300 K": [0.0021, 0.021, 0.21, 1.6], "600 K": [0.00091, 0.0091, 0.09, 0.81], "900 K": [0.0006, 0.006, 0.06, 0.56]}, "conductivity_over_relaxation_time_by_axis_1e18_per_ohm_m_s": {"a": {"300 K": [0.00088, 0.0088, 0.082, 0.51], "600 K": [0.00024, 0.0024, 0.024, 0.19], "900 K": [0.00013, 0.0013, 0.012, 0.11]}, "c": {"300 K": [0.0046, 0.046, 0.45, 3.9], "600 K": [0.0022, 0.022, 0.22, 2.1], "900 K": [0.0015, 0.015, 0.15, 1.5]}}, "fermi_level_above_the_conduction_band_bottom_eV": {"300 K": [-0.16, -0.1, -0.04, 0.02], "600 K": [-0.41, -0.29, -0.17, -0.04], "900 K": [-0.66, -0.48, -0.3, -0.12]}, "conductivity_mass_in_electron_masses": {"300 K": [13, 13, 14, 17], "600 K": [31, 31, 31, 35], "900 K": [47, 47, 47, 50]}, "seebeck_mass_in_electron_masses": {"300 K": [7.1, 7.1, 7.2, 7.5], "600 K": [6.1, 6.1, 6.1, 5.8], "900 K": [5.6, 5.6, 5.6, 5.4]}, "highest_power_factor_over_relaxation_time_1e10_W_per_m_K2_s": {"300 K": 4.8, "600 K": 4.0, "900 K": 3.9}, "doping_at_that_power_factor_per_cm3": {"300 K": 9e+20, "600 K": 1e+21, "900 K": 1e+21}, "seebeck_coefficient_at_that_power_factor_microvolt_per_K": {"300 K": -183, "600 K": -221, "900 K": -263}, "gap_of_these_bands_eV": 7.17}, "ground_state": {"method": "r²SCAN", "program": "dft", "energy_above_hull_meV_per_atom": 0, "magnetic_order": "none"}, "notes_on_the_results": {"notes": ["The electrons are so heavy that they may hop rather than move in bands, which the calculation assumes.", "The bands have a gap of 7.17 eV, against a gap of 7.25 eV without spin–orbit coupling. r²SCAN puts empty f bands too low and filled ones too high, so these results would be unreliable if the narrow f bands of Th lay near a band edge, which this calculation doesn't tell.", "Within 0.3 eV of their bottom, the conduction bands have minima at Γ (one valley), at A (one valley, 0.06 eV higher), at H (one valley, 0.23 eV higher) and at H (one valley, 0.26 eV higher). Valleys with a barrier of under 15 meV between them count as one.", "The highest power factor is sought among the dopings of 10¹⁷ to 10²¹ per cm³ that give the coefficient the carriers' own sign, and leave the Fermi level within 0.5 eV of the gap. At 600 and 900 K it is still rising at one of those limits.", "The remaining notes are on the crystal's structure and ground state.", "Learned potentials relaxed some other structures of this formula and put them higher, and DFT didn't calculate them, so one may still be lower."]}, "run_times": {"this_property": ["r²SCAN+SOC single point with band energies, 2 runs (9 atoms, 96 k-points): 13 s (bands at 42 k-points) and 22 s (bands at 50 k-points) on 16 vCPUs (Intel Xeon).", "BoltzTraP2, band interpolation and Boltzmann transport (9 atoms, 36 bands, 52 irreducible k-points): 17 s on 4 vCPUs (AMD EPYC).", "BoltzTraP2, band interpolation and search for valleys (9 atoms, 36 bands, 52 irreducible k-points): 4 s on 4 vCPUs (AMD EPYC).", "Together these used 11 vCPU-minutes."]}}